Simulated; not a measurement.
{"film": "amorphous In–Zn oxide (In:Zn = 5:1)", "defect": "one added O", "series": "Added O atoms in amorphous In–Zn oxide (In:Zn = 5:1), from site to site", "method": "Plane-wave PAW DFT in our DFT code, at the one k-point (¼, ¼, ¼) and at the film's own fixed lattice. r²SCAN found the structures, with the middle of a smooth cutoff at 330 eV in the searches and then at 540 eV. HSE06, DD-PBE0 and HISS are single points at those structures, at 510 eV. DD-PBE0 has 1/ε∞ = 0.244 of exact exchange, by the film's calculated ε∞, and HISS is a double range-separated hybrid. An even number of electrons was relaxed without spin, and then tested for a lower magnetic state in r²SCAN, but in the hybrids only at a peroxide's saddles with a narrow gap. \"HSE06, relaxed\" is no single point, but has each structure converged again in HSE06. At each charge DFT relaxed starting structures about the site. Where a first round of those gave a form of the wanted sort, with an even number of electrons, a learned potential proposed more. The lowest form of that sort was taken, which needn't be the lowest in the cell. Where hops were searched, it then settled, step by step, into any lower minimum that it reaches with its charge kept, either over less than 0.2 eV or, if that minimum is no hop away, by a way no higher than its lowest hop. The film wasn't annealed about it. At −2 the added O is an oxide ion like the rest, and is taken to be the one that is left over when all O are matched to the perfect film's sites by the least movement. At 0 two O are bonded, as a peroxide. The first starts lay within about 3.5 Å of the chosen O, and were followed wherever they relaxed to. The charge −1, which has one hole within 4.2 Å of the added O, was searched from their forms. A single hole counts as trapped if two atoms have at least 0.45 of its spin in r²SCAN, by Hirshfeld's moments. r²SCAN tends to spread a hole, and to distort the film too little about it. It may find none where a hybrid would, and the hybrids' single points may bind one too weakly. That, or a missed form, would make the correlation energy U too low. So a hole was also relaxed in HSE06 directly, with the metals pushed back from one O near the defect, and the spin set there. It began from r²SCAN's lowest minimum, or from the form with no hole, and r²SCAN's starts may include its result. In \"HSE06, relaxed\", levels and comparisons between sites take the lower of the two forms, unless that hole went over 4.2 Å away. Where it's over 0.1 eV the lower, those comparisons leave out the other methods' values that involve this charge, as a film's means always do. They leave out those values in every method where HSE06's hole didn't stay at the defect, and r²SCAN's lies over 0.2 eV above one that spread or went elsewhere. A formation energy has the Fermi level at the same method's conduction edge, counts O from ½O₂ at rest, and has Kumagai and Oba's correction for a charge's images. A level (q/q′) is the Fermi level at which those charges' lowest forms tie. Unless they say otherwise, levels are counted from the same method's conduction edge in the perfect cell, with its atoms at rest, so a positive one is in the band. The valence edge is that cell's highest filled level, and a level under it means that the holes would rather be in the band. Two charges' forms may lie at different places, and what is calculated from both then includes the energy of that move. The edges are from a 2×2×2 mesh through Γ. Electrons that spread over more than a quarter of the atoms are the band's, and give no value. Atoms' charges and spins, lengths and harmonic wavenumbers are r²SCAN's, the last with all but the defect's own atoms held. A free energy adds the ideal gases, those atoms' modes and an O₂'s spin states, less the chosen O's three modes for each O of the film that those atoms include or replace, and no other change in the film's vibrations or edges. To see whether the glass itself had relaxed, each of r²SCAN's forms was undone and relaxed, which can miss a gain. A form one hop away wasn't, and may include one. It's the end of a hop that was recorded, and others may end lower. In, Ga and Zn count as bonded to O, F or N within 2.65, 2.35 and 2.5 Å, and to Cl within 0.35 more. Two anions are bonded within 2.1 Å, or 2.3 with Cl. A metal's count of O leaves out an added O₂. Its bond to O is broken or made if it passes that length by 0.15 Å on both sides. Coordinates are in Å from the middle of the defect's anions, or from the O that has most of a lone hole, as are a form's distances to the chosen site and to other forms. The film's change leaves out any atom that is added or taken out, with its bonds.", "film's_making": "The film is modelled by 7 cubic, periodic and stoichiometric cells of 174 atoms, with no surface and no hydrogen of their own. A learned potential cooled each from a melt, at 30 K/ps from 1,900 to 700 K, at no pressure. Most compositions were cooled more slowly, but those like this one then tend to crystallise. 1 more of this film's cells was dropped for beginning to crystallise. r²SCAN relaxed the cells to zero pressure, though a cube keeps a shear stress of about 1 GPa, and aged them: it put a vacancy (neutral, and +2) or a proton at each O, or a hydride beside each metal atom, relaxed, undid that and relaxed again, and kept any form that was over 0.04 eV lower with no O–O or metal–metal bond. A wider search can still find lower ones. A sputtered or ALD film isn't made so, and its structure may differ.", "known_errors": "At 30 sites of ten such defects in three compositions, r²SCAN's search was repeated with up to twice the starts and other random shakes. Of their 55 forms, 51 kept their energy within 0.05 eV. The other four differed by 0.3 to 0.5 eV (20 to 35% of r²SCAN's mean gap), two each way, so a search can miss a lower form. In cells four times as large, relaxed again in r²SCAN at the lower cutoff and with no new search, 55 formation energies moved by 0.13 eV, and 39 levels by 0.12 (root mean squares; both about 9% of that gap). Those of charged added O, of two holes and of two trapped electrons moved by up to 0.5. At the same structures, 16 r²SCAN levels differed in VASP by 0.04 eV, and 47 formation energies by 0.08 (root mean squares; 3 and 6% of that gap). From each method's conduction edge, 27 two-electron levels of added O, and of N, F or Cl in an O's place, lay on average 0.60 eV higher in r²SCAN than in the RPA with G₀W₀'s edge, and 0.42 higher in HSE06 (20 and 14% of G₀W₀'s gap). DD-PBE0's and HISS's differed from the RPA's by 2 and 4% of it (root mean squares).", "lab_check": "No energy or level of this defect in an amorphous film was compared with a measurement, so those and their trends with composition are unchecked. We found no sound measured energy of a peroxide of In, Ga or Zn. In crystals, the enthalpies of making Li₂O₂, SrO₂ and BaO₂ from their metals' oxides and O₂ were compared with measured ones, at 298 K and with r²SCAN's harmonic modes. HSE06's were too high by 0.29 eV for each added O (a root mean square; 49% of their size), which misses our bar of 0.2 eV, DD-PBE0's by 49%, HISS's by 41% and r²SCAN's by 27%. HSE06's changes between metals were off by 17% of the measured changes, within our bar of 50%. HSE06's gap of amorphous InGaZnO₄ is 21% under measured ones, and DD-PBE0's and HISS's are 8 to 9% over.", "cell": {"atoms": "In60 Zn12 O102", "side_Å": 13.3, "film's_density_g/cm³": 6.63}, "site": "cell 1, site 137, an O that was chosen at random, apart from its cell's others", "cell's_gap_eV": {"r²SCAN": 0.87, "HSE06": 1.89, "DD-PBE0": 2.52, "HISS": 2.82, "HSE06, relaxed": 1.94}, "calculated_static_permittivity_in_the_correction": 15.4, "charges": [{"charge": "0", "starting_structures": "60", "it_is": "a peroxide ion", "bonds": ["O–O at 1.502 Å"], "its_anions": [{"atom": "O", "its_metals_(and_how_many_O_each_has)": "In at 2.19 Å (6 O), In at 2.26 Å (6 O), In at 2.37 Å (6 O)", "Bader_charge_e": -0.72}, {"atom": "O", "its_metals_(and_how_many_O_each_has)": "In at 2.18 Å (6 O), Zn at 2.20 Å (5 O), In at 2.23 Å (6 O)", "Bader_charge_e": -0.72}], "from_the_chosen_site_Å": 2.8, "film's_change": {"furthest_move": "O by 1.33 Å", "move_over_0.5_Å": "1 O and 1 In", "bonds_broken": "2 In–O", "bonds_made": "3 In–O"}, "atoms_within_3.5_Å_xyz": "O -0.73 -0.09 0.16; O 0.73 0.09 -0.16; In -0.23 0.95 -1.92; In -1.02 -2.25 0.33; Zn 1.90 -1.33 1.05; O -0.46 2.48 -0.45; In 1.54 2.03 0.57; In -1.66 1.65 1.25; O 0.38 -2.15 1.89; O 0.88 -2.74 -0.79; O 0.26 2.16 2.28; O 0.42 -0.79 -3.02; O 2.67 0.45 1.68; O -2.06 0.22 -2.54; O -2.61 -1.67 1.49", "its_own_atoms'_wavenumbers_cm⁻¹": [849, 514, 422, 378, 243, 222], "formation_energy_eV": {"r²SCAN": 0.57, "HSE06": 0.65, "DD-PBE0": 0.65, "HISS": 0.41, "HSE06, relaxed": 0.64}, "to_add_for_a_free_energy_eV": {"against": "0.2 bar of O₂"}}, {"charge": "−1", "starting_structures": "9, of which 6 trapped their charge on other atoms", "its_anions": [{"atom": "O", "its_metals_(and_how_many_O_each_has)": "In at 2.10 Å (6 O), In at 2.17 Å (7 O), In at 2.29 Å (6 O)", "Bader_charge_e": -0.87, "spin": 0.69}], "atoms_with_at_least_0.1_of_the_hole's_spin": [{"atom": "O", "its_metals_(and_how_many_O_each_has)": "In at 2.10 Å (6 O), In at 2.17 Å (7 O), In at 2.29 Å (6 O)", "Bader_charge_e": -0.87, "spin": 0.69, "is_the_defect's_own_atom": true}], "from_the_chosen_site_Å": 5.7, "film's_change": {"furthest_move": "O by 0.21 Å"}, "atoms_within_3.5_Å_xyz": "O 0.00 0.00 0.00; In -1.96 0.63 -0.40; In 1.86 -0.65 -0.90; In 1.24 1.38 1.34; O -0.64 2.48 0.50; O 2.15 -0.62 1.36; O 2.01 1.61 -0.72; O -2.24 -1.56 -0.10; O 0.89 -2.59 -0.27; Zn 1.00 -2.13 1.72; O -1.24 1.62 -2.13; O -0.07 1.01 2.87; O 1.12 -0.29 -2.91; O -2.81 0.63 1.56; In 0.43 3.03 -1.36", "formation_energy_eV": {"r²SCAN": 0.35, "HSE06": 0.56, "DD-PBE0": 0.27, "HISS": -0.09, "HSE06, relaxed": 0.51}, "of_which_the_images'_correction_in_r²SCAN_eV": 0.09, "the_hole_as_it_relaxed_in_HSE06_directly,_with_that_method's_lengths_and_spins": {"its_anions": [{"atom": "O", "its_metals_(and_how_many_O_each_has)": "In at 2.11 Å (6 O), In at 2.17 Å (7 O), In at 2.35 Å (6 O)", "spin": 0.81}], "atoms_with_at_least_0.1_of_the_hole's_spin": [{"atom": "O", "its_metals_(and_how_many_O_each_has)": "In at 2.11 Å (6 O), In at 2.17 Å (7 O), In at 2.35 Å (6 O)", "spin": 0.81, "is_the_defect's_own_atom": true}], "from_the_chosen_site_Å": 5.63, "from_the_other_charges'_forms_Å": {"0": 4.6, "−2": 0.3}, "film's_change": {"furthest_move": "O by 0.22 Å"}, "formation_energy_eV": {"HSE06, relaxed": 0.51}}}, {"charge": "−2", "starting_structures": "39", "it_is": "an oxide ion", "its_anions": [{"atom": "O", "its_metals_(and_how_many_O_each_has)": "In at 2.06 Å (6 O), In at 2.10 Å (7 O), In at 2.18 Å (6 O), Zn at 2.48 Å (5 O)", "Bader_charge_e": -1.29}], "from_the_chosen_site_Å": 5.94, "film's_change": {"furthest_move": "O by 0.79 Å", "move_over_0.5_Å": "1 O and 1 In", "bonds_broken": "2 In–O", "bonds_made": "1 In–O"}, "atoms_within_3.5_Å_xyz": "O 0.00 0.00 0.00; In -1.85 0.67 -0.62; In 1.74 -0.46 -1.08; In 1.11 1.54 1.08; Zn 0.91 -1.79 1.47; O 2.20 -0.34 1.34; O 0.99 -2.48 -0.48; O -2.32 -1.50 -0.35; O -0.70 2.71 0.29; O 1.96 1.79 -0.98; O -0.07 1.30 2.75; O -2.78 0.74 1.34; O -1.24 1.75 -2.35; O -0.75 -1.70 2.66; O 1.11 -0.17 -3.13; In -1.06 -3.19 -0.70; In -2.64 -1.49 1.74", "its_own_atoms'_wavenumbers_cm⁻¹": [622, 421, 317], "formation_energy_eV": {"r²SCAN": -0.27, "HSE06": -0.37, "DD-PBE0": -0.95, "HISS": -1.41, "HSE06, relaxed": -0.45}, "of_which_the_images'_correction_in_r²SCAN_eV": 0.37, "to_add_for_a_free_energy_eV": {"against": "0.2 bar of O₂"}}], "between_the_charges'_forms_in_r²SCAN_Å": {"0 and −1": 4.7, "0 and −2": 4.9, "−1 and −2": 0.3}, "levels_from_the_conduction_edge_eV": {"(0/−2)": {"r²SCAN": -0.42, "HSE06": -0.51, "DD-PBE0": -0.8, "HISS": -0.91, "HSE06, relaxed": -0.54}, "(0/−1)": {"r²SCAN": -0.22, "HSE06": -0.09, "DD-PBE0": -0.38, "HISS": -0.51, "HSE06, relaxed": -0.13}, "(−1/−2)": {"r²SCAN": -0.62, "HSE06": -0.93, "DD-PBE0": -1.22, "HISS": -1.32, "HSE06, relaxed": -0.96}}, "those_levels_over_the_valence_edge_eV": {"(0/−2)": {"r²SCAN": 0.45, "HSE06": 1.38, "DD-PBE0": 1.72, "HISS": 1.91, "HSE06, relaxed": 1.4}, "(0/−1)": {"r²SCAN": 0.65, "HSE06": 1.8, "DD-PBE0": 2.14, "HISS": 2.31, "HSE06, relaxed": 1.81}, "(−1/−2)": {"r²SCAN": 0.24, "HSE06": 0.96, "DD-PBE0": 1.31, "HISS": 1.5, "HSE06, relaxed": 0.99}}, "correlation_energy_U,_the_second_electron's_level_less_the_first's_eV": {"r²SCAN": -0.4, "HSE06": -0.84, "DD-PBE0": -0.83, "HISS": -0.81, "HSE06, relaxed": -0.83}, "stablest_of_these_charges_at_the_conduction_edge,_before_any_hop": {"r²SCAN": "−2", "HSE06": "−2", "DD-PBE0": "−2", "HISS": "−2", "HSE06, relaxed": "−2"}, "those_methods_agree_on_it": true, "notes": ["At charge −1, r²SCAN's search also reached a form that is 0.16 eV lower, but isn't counted, as it traps its charge on other atoms."], "note_on_the_runs": "A run of rough relaxations has up to four, with the time of all and the steps of the longest.", "run_times": ["rough r²SCAN relaxations of a search, in our DFT code, 39 runs (174 to 175 atoms): 80 to 3,310 s each on 4 vCPUs (AMD EPYC, Intel Xeon).", "relaxations with a learned potential, and not DFT, 2 runs (175 atoms): 7 to 8 s each on one shared H100.", "r²SCAN relaxation and single point, in our DFT code, 4 runs (174 to 175 atoms): 202 to 418 s each on 8 vCPUs (AMD EPYC, Intel Xeon).", "single points in HSE06, DD-PBE0, HISS, with the search for lower states, in our DFT code, 3 runs (175 atoms): 1,062 to 5,844 s each on 16 vCPUs (AMD EPYC, Intel Xeon).", "HSE06 relaxation and single point, in our DFT code, 4 runs (175 atoms): 609 to 3,528 s each on 16 vCPUs (AMD EPYC, Intel Xeon).", "r²SCAN force constants by finite differences, in our DFT code, 3 runs (174 to 175 atoms): 223 to 615 s each on 8 vCPUs (AMD EPYC, Intel Xeon).", "the molecule O₂ in each method, in our DFT code (2 atoms): 76 s on one H200.", "rough r²SCAN relaxations of a search, in our DFT code (174 atoms): 17 s on one H200.", "r²SCAN relaxation and single point, in our DFT code (174 atoms): 19 s on one H200.", "single points in HSE06, DD-PBE0, HISS, with the search for lower states, in our DFT code (174 atoms): 64 s on one H200.", "HSE06 relaxation and single point, in our DFT code (174 atoms): 21 s on one H200.", "single points in r²SCAN, HSE06, DD-PBE0, HISS, with the search for lower states, in our DFT code (174 atoms): 143 s on one H200.", "single points in HSE06, with the search for lower states, in our DFT code (174 atoms): 45 s on one H200."]}